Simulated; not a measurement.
{"what": "The passage of one N atom through monolayer 1H-WS₂ with no defect.", "series": ["Non-metal atoms through monolayer 1H-WS₂ with no defect (the atom changes)", "N atoms through openings in monolayer 1H-WS₂ (the opening changes)", "N atoms through sheets with no defect (the sheet changes)"], "method": "Plane-wave PAW DFT in VASP 6.6.1, with Gaussian smearing of 0.01 eV, and a correction of the energy for the cell's dipole. Structures, and every value that names no other method, are from r²SCAN+rVV10 on Γ alone, at its own lattice constant. Structures, paths and vibrations are on quicker settings (450 eV, coarser grids and softer datasets), and the values under energies are single points at 500 eV. At each minimum and top the next lower total moment was tried too. So was the next higher, if the free guest and the empty sheet have that much, if moments were opposed, or if the gap for turning a spin was under 1.2 eV. Where a low-lying state had two or more unpaired electrons on separate atoms, one start with those opposed was tried as well. The values of HSE06+D3(BJ), rev-vdW-DF2, RPBE+D3(0) are single points at those structures, from r²SCAN+rVV10's lowest spin state and any of another total within 0.4 eV, and not their own minima or saddles. D3 is added by the library dftd3, with no three-body term. Each value under energies includes the change that r²SCAN+rVV10 gave on a shifted 2×2 k-mesh. The periodic cell is neutral, with one guest, and the sheet free-standing, with no substrate or field. Spin is collinear, with no spin–orbit coupling. Energies are static, with no zero-point or thermal terms, except where they say so.", "search": "The learned potential PET-MAD-S 1.6 proposed the structures: it dropped the atom on up to ten spots of each face (or of one, where they're alike) and put it at 16 random places in the sheet, all within 2.4 Å of the cell's middle, and relaxed 6 ways through, of which 3 had their minima relaxed in DFT. The minima and tops given here were then relaxed in r²SCAN+rVV10, with every atom free and the cell fixed, by our own optimiser. A hop's images were roughly relaxed across it, each with a spring to its proposed place, and its saddle was then converged with no spring. A saddle's order was tested only in the guest's own vibrations. The atom was also dropped on any of the usual sites that those lacked in r²SCAN+rVV10 itself, and straight over the potential's best landing if that lay within the sheet and no other drop had reached it. The path is the lowest over all those hops, which may be joined through copies by symmetry. Hops that looked far lower than the highest weren't climbed. No path was tried on which the atom stays behind in place of one of the sheet's, or carries one away, so a lower route may exist.", "lab_check": "This kind missed its only measured barrier: r²SCAN+rVV10 gives 4.2 eV for H through flat graphene, four times the 1.0 eV that one lab infers for it (Sun et al., arXiv:1912.09220), perhaps of another process. H's binding to graphene is within 3% of a value inferred from its lifetime on graphite, and Si's bond in graphene's vacancy within 4% of its imaged length. Six of seven observed sites or moments are right. The exception is H on h-BN, which is seen on B in a thin film, and here rests unbonded. Nothing is checked for the chalcogenides, or for a barrier at a defect.", "known_errors": "The search can miss a lower path or minimum. Two random cases that were searched again, harder and from another seed, gave the same within 1 meV, which is too few to say how often. The cell's size is still untested for atoms. The other functionals are at the main one's lattice constant, so part of their spread is strain. In graphene and h-BN, RPBE gains about 0.8 eV for each Å by which the sheet's bonds lengthen in all, which can be most of a low barrier, and rev-vdW-DF2 a third of that. ", "definitions": "A minimum counts if the guest has pulled none of the sheet's atoms from its place, or else only where no other was found. A landing is the lowest such one that an atom dropped from that side relaxed into, which can lie within the sheet, or any lower one on the paths at over 2.1 Å from the middle on that side, if the way from there has the same top. A barrier is the path's top over that landing, so it leaves out the energy to get away again afterwards. The binding energy is the free atom's and the empty sheet's, less that of the deepest minimum that counts, which needn't lie on the path. A height is over the sheet's middle plane, as that lies about the atom.", "empty_sheet": {"cell": "W27S54", "lattice_constant_A": 3.175, "faces_are_alike": true, "widest_straight_channel_radius_to_the_nuclei_A": 1.83, "cell_moment_muB": 0, "gap_between_the_cells_levels_at_Γ_eV": {"r²SCAN+rVV10": 1.95, "HSE06+D3(BJ)": 2.32}}, "free_atom_moment_muB": {"r²SCAN+rVV10": 3.0, "HSE06+D3(BJ)": 3.0, "rev-vdW-DF2": 3.0, "RPBE+D3(0)": 3.0}, "outcome": "A trap lies on the path, out of which the atom has to climb about 3.1 eV in r²SCAN+rVV10, more than the barrier from above. In r²SCAN+rVV10 the top lies 0.5 eV over the free atom, so a landed atom leaves the sheet more easily than it passes, unless leaving has as high a barrier, which wasn't calculated.", "energies": {"barrier_from_above_eV": {"r²SCAN+rVV10": 1.43, "HSE06+D3(BJ)": 1.34, "rev-vdW-DF2": 1.18, "RPBE+D3(0)": 1.69}, "binding_energy_eV": {"r²SCAN+rVV10": 0.96, "HSE06+D3(BJ)": 0.91, "rev-vdW-DF2": 1.5}, "top_over_the_free_atom_eV": {"r²SCAN+rVV10": 0.52, "HSE06+D3(BJ)": 0.5, "rev-vdW-DF2": -0.06, "RPBE+D3(0)": 0.46}, "top_over_the_deepest_minimum_eV": {"r²SCAN+rVV10": 1.48, "HSE06+D3(BJ)": 1.41, "rev-vdW-DF2": 1.45}, "deepest_minimum_over_half_a_molecule_of_N₂_eV": {"r²SCAN+rVV10": 3.81, "HSE06+D3(BJ)": 3.96, "rev-vdW-DF2": 3.61, "RPBE+D3(0)": 4.15}, "top_over_half_a_molecule_of_N₂_eV": {"r²SCAN+rVV10": 5.29, "HSE06+D3(BJ)": 5.37, "rev-vdW-DF2": 5.06, "RPBE+D3(0)": 5.49}}, "with_tighter_settings": {"about": "r²SCAN+rVV10's energies over the free guest and the empty sheet, in eV, repeated at 600 eV with a finer grid and most metals' harder datasets, both without the finer k-mesh.", "landing_from_above": {"usual": -0.915, "tighter": -0.916}, "landing_from_below": {"usual": -0.915, "tighter": -0.916}, "deepest_minimum": {"usual": -1.058, "tighter": -1.153}, "top_of_the_path": {"usual": 0.469, "tighter": 0.404}}, "the_guest's_vibrations_per_cm": {"about": "Harmonic, and negative where imaginary. The sheet is held still, so the top's lowest, which is taken as the one along the path, can be real. Those under about 100, or 200 for H, are within the noise.", "at_the_landing_from_above": [-35, 179, 815], "at_the_top": [425, 561, 824]}, "what_zero_point_energy_would_add_to_the_barrier_eV": 0.02, "landing_from_above": {"height_A": 3.06, "nearest_neighbours_A": {"S": [1.53]}, "moment_in_the_guest's_paw_sphere_muB": 0.53, "guest_bader_charge_e": -0.95, "largest_move_of_a_sheet_atom_A": 0.06, "cell_moment_muB": {"r²SCAN+rVV10": 1.0, "HSE06+D3(BJ)": 1.0, "rev-vdW-DF2": 1.0, "RPBE+D3(0)": 1.0}, "gap_between_the_cells_levels_at_Γ_eV": {"r²SCAN+rVV10": 0.8, "HSE06+D3(BJ)": 1.5}}, "deepest_minimum": {"height_A": 0.0, "nearest_neighbours_A": {"W": [1.97, 1.97, 1.97]}, "moment_in_the_guest's_paw_sphere_muB": 0.51, "guest_bader_charge_e": -1.06, "largest_move_of_a_sheet_atom_A": 0.14, "cell_moment_muB": {"r²SCAN+rVV10": 1.0, "HSE06+D3(BJ)": 1.0, "rev-vdW-DF2": 1.0, "RPBE+D3(0)": 1.0}, "gap_between_the_cells_levels_at_Γ_eV": {"r²SCAN+rVV10": 1.47, "HSE06+D3(BJ)": 2.2}}, "top_of_the_path": {"height_A": 0.7, "nearest_neighbours_A": {"S": [1.7], "W": [2.0, 2.02, 2.36]}, "moment_in_the_guest's_paw_sphere_muB": 0.03, "guest_bader_charge_e": -1.28, "largest_move_of_a_sheet_atom_A": 0.34, "sheet_bonds_opened": ["S–W from 2.41 to 3.01 Å"], "cell_moment_muB": {"r²SCAN+rVV10": 1.0, "HSE06+D3(BJ)": 1.0, "rev-vdW-DF2": 1.0, "RPBE+D3(0)": 1.0}, "gap_between_the_cells_levels_at_Γ_eV": {"r²SCAN+rVV10": 0.67, "HSE06+D3(BJ)": 1.24}, "energy_of_deforming_the_sheet_alone_eV": 2.38}, "lower_minimum_with_an_atom_of_the_sheet_out_of_its_place": {"under_the_deepest_that_counts_on_the_quicker_settings_eV": 1.63, "height_A": 1.14, "from_the_axis_A": 1.79, "nearest_neighbours_A": {"S": [1.66], "W": [2.13, 2.13, 2.16]}, "sheet_bonds_opened": ["S–W from 2.41 to 3.31 Å", "S–W from 2.41 to 3.37 Å", "S–W from 2.41 to 3.37 Å"]}, "path": {"about": "From above to below, in r²SCAN+rVV10 on the quicker settings and the coarser mesh. Energies count from the landing from above, and the images' include the smearing's entropy. Images are only roughly relaxed, on springs, and can lie a few per cent over a saddle. Of two humps in a hop that mirror each other only one was climbed.", "steps": [{"minimum_eV": 0.0, "height_A": 3.06, "nearest_neighbours_A": {"S": [1.53]}}, {"hop": "climbed", "top_eV": 1.17, "images_height_A": [3.06, 2.98, 2.73, 2.59, 2.0], "images_eV": [0.0, 0.07, 0.62, 1.17, 0.42], "images_cell_moment_muB": [1.0, 1.0, 1.0, 1.0, 1.0]}, {"minimum_eV": 0.42, "height_A": 2.0, "nearest_neighbours_A": {"S": [1.59], "W": [2.13]}}, {"hop": "climbed", "top_eV": 0.54, "images_height_A": [2.0, 1.72, 1.57, 1.37, 1.28, 1.14], "images_eV": [0.42, 0.54, 0.36, 0.14, -1.01, -1.75], "images_cell_moment_muB": [1.0, 1.0, 1.0, 1.0, 1.0, 1.0]}, {"minimum_eV": -1.75, "height_A": 1.14, "nearest_neighbours_A": {"S": [1.66], "W": [2.13, 2.13, 2.16]}}, {"hop": "climbed", "top_eV": 1.39, "images_height_A": [1.14, 1.31, 1.44, 1.27, 0.9, 0.7, 0.37, -0.0], "images_eV": [-1.75, -0.76, 0.21, 0.62, 1.25, 1.39, 0.49, -0.12], "images_cell_moment_muB": [1.0, 1.0, 1.0, 1.0, 1.0, 1.0, 1.0, 1.0]}, {"minimum_eV": -0.12, "height_A": -0.0, "nearest_neighbours_A": {"W": [1.97, 1.97, 1.97]}}, {"hop": "climbed", "top_eV": 1.39, "images_height_A": [-0.0, -0.36, -0.7, -0.88, -1.18, -1.52], "images_eV": [-0.12, 0.44, 1.39, 1.28, 0.73, 0.1], "images_cell_moment_muB": [1.0, 1.0, 1.0, 1.0, 1.0, 1.0]}, {"minimum_eV": 0.1, "height_A": -1.52, "nearest_neighbours_A": {"S": [1.59], "W": [2.14, 2.14]}}, {"hop": "climbed", "top_eV": 0.54, "images_height_A": [-1.52, -1.58, -1.71, -1.87, -2.0], "images_eV": [0.1, 0.26, 0.54, 0.47, 0.42], "images_cell_moment_muB": [1.0, 1.0, 1.0, 1.0, 1.0]}, {"minimum_eV": 0.42, "height_A": -2.0, "nearest_neighbours_A": {"S": [1.59], "W": [2.13]}}, {"hop": "a copy of another by symmetry", "top_eV": 1.17, "images_height_A": [-2.0, -2.59, -2.73, -2.98, -3.06], "images_eV": [0.42, 1.17, 0.62, 0.07, 0.0], "images_cell_moment_muB": [1.0, 1.0, 1.0, 1.0, 1.0]}, {"minimum_eV": 0.0, "height_A": -3.06, "nearest_neighbours_A": {"S": [1.53]}}], "higher_paths_tops_eV": [2.15, 2.15]}, "structures": {"about": "Cartesian positions in Å, from r²SCAN+rVV10, of the guest and then of 24 of the sheet's atoms about its way.", "cell": [[14.286, 8.248, 0.0], [-14.286, 8.248, 0.0], [0.0, 0.0, 17.0]], "empty": ["W 3.17 1.83 0.00", "W 0.00 1.83 0.00", "S 1.59 0.92 1.56", "S 1.59 0.92 -1.56", "S 0.00 3.67 1.56", "S 0.00 3.67 -1.56", "W -3.17 -3.67 0.00", "S -1.59 -4.58 1.56", "S -1.59 -4.58 -1.56", "W 0.00 -3.67 0.00", "S 1.59 -4.58 1.56", "S 1.59 -4.58 -1.56", "W -1.59 -0.92 0.00", "S 0.00 -1.83 1.56", "S 0.00 -1.83 -1.56", "W 3.17 -3.67 0.00", "W 1.59 -0.92 0.00", "S 3.17 -1.83 1.56", "S 3.17 -1.83 -1.56", "S -3.17 -1.83 1.56", "S -3.17 -1.83 -1.56", "W -3.17 1.83 0.00", "S -1.59 0.92 1.56", "S -1.59 0.92 -1.56"], "landing_from_above": ["N 0.03 -1.84 3.05", "W 3.17 1.84 0.00", "W 0.00 1.83 0.00", "S 1.59 0.92 1.56", "S 1.59 0.92 -1.56", "S 0.00 3.66 1.56", "S 0.00 3.67 -1.56", "W -3.17 -3.66 0.00", "S -1.59 -4.58 1.56", "S -1.59 -4.59 -1.56", "W 0.02 -3.70 -0.01", "S 1.59 -4.58 1.57", "S 1.60 -4.59 -1.57", "W -1.63 -0.89 -0.03", "S -0.03 -1.82 1.52", "S 0.00 -1.83 -1.54", "W 3.17 -3.66 0.00", "W 1.62 -0.92 -0.01", "S 3.18 -1.84 1.57", "S 3.19 -1.83 -1.57", "S -3.17 -1.83 1.56", "S -3.20 -1.84 -1.58", "W -3.17 1.84 0.00", "S -1.59 0.91 1.56", "S -1.59 0.94 -1.58"], "deepest_minimum": ["N 0.00 0.00 0.00", "W 3.23 1.87 0.00", "W 0.00 1.97 0.00", "S 1.69 0.97 1.58", "S 1.69 0.97 -1.59", "S 0.00 3.73 1.60", "S 0.00 3.73 -1.60", "W -3.19 -3.67 0.00", "S -1.60 -4.61 1.56", "S -1.60 -4.61 -1.56", "W 0.00 -3.73 0.00", "S 1.60 -4.61 1.56", "S 1.60 -4.61 -1.56", "W -1.71 -0.98 0.00", "S 0.00 -1.95 1.58", "S 0.00 -1.95 -1.59", "W 3.19 -3.67 0.00", "W 1.71 -0.98 0.00", "S 3.23 -1.86 1.60", "S 3.23 -1.86 -1.60", "S -3.23 -1.86 1.60", "S -3.23 -1.86 -1.60", "W -3.23 1.87 0.00", "S -1.69 0.97 1.58", "S -1.69 0.97 -1.59"], "top_of_the_path": ["N -0.07 -0.53 0.75", "W 3.24 1.84 0.05", "W -0.05 1.78 0.22", "S 1.80 0.95 1.71", "S 1.56 0.89 -1.39", "S -0.02 3.65 1.68", "S 0.01 3.57 -1.41", "W -3.18 -3.65 -0.04", "S -1.61 -4.55 1.56", "S -1.56 -4.58 -1.55", "W 0.01 -3.67 0.03", "S 1.62 -4.57 1.58", "S 1.58 -4.58 -1.53", "W -1.83 -0.84 -0.14", "S 0.27 -1.85 1.76", "S 0.01 -1.85 -1.52", "W 3.22 -3.67 -0.01", "W 1.78 -1.02 0.11", "S 3.38 -1.89 1.61", "S 3.24 -1.84 -1.59", "S -3.24 -1.81 1.50", "S -3.28 -1.88 -1.71", "W -3.28 1.89 -0.04", "S -1.88 0.99 1.62", "S -1.60 1.04 -1.55"]}, "run_times": ["r²SCAN+rVV10 relaxations of the perfect sheet's unit in VASP, at eight lattice constants (3 atoms): 508 s on 32 vCPUs (AMD EPYC).", "r²SCAN+rVV10 relaxation in VASP, with any trials of other spin states, 11 runs (81 to 82 atoms): 286 to 6,105 s each on 32 vCPUs (AMD EPYC, Intel Xeon).", "a search for resting places and paths, by the learned potential PET-MAD-S 1.6 (82 atoms): 1,718 s on 8 vCPUs (AMD EPYC).", "r²SCAN+rVV10 relaxation of one image across its path, in VASP, 46 runs (82 atoms): 1,681 to 11,905 s each on 16 vCPUs (AMD EPYC, Intel Xeon).", "r²SCAN+rVV10 search for a saddle in VASP, with the guest's vibrations and any trials of other spin states there, 10 runs (82 atoms): 2,729 to 17,118 s each on 32 vCPUs (AMD EPYC, Intel Xeon).", "single points in VASP, with any trials of other spin states, by r²SCAN+rVV10, rev-vdW-DF2, RPBE+D3(0), 4 runs (81 to 82 atoms): 3,449 to 10,718 s each on 16 vCPUs (AMD EPYC, Intel Xeon).", "single points in VASP, with any trials of other spin states, by r²SCAN+rVV10, HSE06+D3(BJ), 4 runs (81 to 82 atoms): 1,791 to 7,221 s each on 32 vCPUs (AMD EPYC, Intel Xeon).", "single points in VASP, with any trials of other spin states, by r²SCAN+rVV10, 6 runs (1 to 82 atoms): 167 to 6,427 s each on 32 vCPUs (AMD EPYC, Intel Xeon).", "single points in VASP, with any trials of other spin states, by r²SCAN+rVV10 (81 atoms): 576 s on 16 vCPUs (AMD EPYC).", "the guest's vibrations by finite differences, in r²SCAN+rVV10, in VASP (82 atoms): 4,767 s on 16 vCPUs (Intel Xeon).", "single points in VASP, with any trials of other spin states, by r²SCAN+rVV10, rev-vdW-DF2, RPBE+D3(0), 2 runs (1 to 2 atoms): 347 to 728 s each on 8 vCPUs (AMD EPYC).", "single points in VASP, with any trials of other spin states, by r²SCAN+rVV10, HSE06+D3(BJ), 2 runs (1 to 2 atoms): 272 to 434 s each on 8 vCPUs (AMD EPYC).", "single points in VASP, with any trials of other spin states, by r²SCAN+rVV10 (1 atoms): 145 s on 8 vCPUs (AMD EPYC).", "r²SCAN+rVV10 relaxation in VASP, with any trials of other spin states (2 atoms): 235 s on 8 vCPUs (AMD EPYC)."]}